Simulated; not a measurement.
{"formula": "La2InRhO6", "space_group": "P2_1/c", "property": "band gap under pressure", "method": {"name": "r²SCAN, from cells of slightly less and more volume with the shape and atoms relaxed, at 0 K", "program": "dft", "known_error": "In our tests of r²SCAN on nine mostly stiff crystals without moments, the gap's dE/d ln V was on average 1.0 eV from the measured one and its dE/dP 7 meV per GPa, though a soft crystal's error per GPa can be many times that."}, "notes": ["The remaining notes are on the crystal's structure and ground state.", "The gap of an oxide of Zn, Cd, In or tetravalent Sn in r²SCAN is often half the real one."], "values": {"gap_slope_with_pressure_meV_per_GPa": 20.7, "gap_slope_with_log_volume_eV": -3.61, "least_direct_gap_slope_with_log_volume_eV": -3.61, "hydrostatic_bulk_modulus_GPa": 175}, "structure": {"cell": {"a": 5.643, "b": 5.835, "c": 9.778, "beta": 124.56}, "sites": [["La", "4e", 0.2655, 0.0552, 0.7503], ["In", "2a", 0, 0, 0], ["Rh", "2d", 0.5, 0, 0.5], ["O", "4e", 0.1543, 0.0326, 0.2562], ["O", "4e", 0.257, 0.698, 0.0524], ["O", "4e", 0.3612, 0.2071, 0.0543]], "relaxed_in": "r²SCAN", "starting_structure": "a calculated one from the Alexandria database"}, "ground_state": {"method": "r²SCAN", "program": "dft", "energy_above_hull_meV_per_atom": 13, "band_gap_eV": 1.71, "magnetic_order": "none"}, "notes_on_the_results": {"notes": ["With 2% less and more volume (steps of 0.02 in ln V), and the shape and atoms relaxed, the pressure changes by +3.65 and −3.33 GPa, which is a bulk modulus of 175 GPa. Each 1% of volume changes a by 0.29%, b by 0.37% and c by 0.32%, and the angles too.", "The r²SCAN gap changes by +74 meV when squeezed and by −71 meV when stretched, so dE/d ln V is −3.61 eV and dE/dP is 20.7 meV per GPa.", "The gap stays direct, so the least direct gap has nearly the same slope."]}, "run_times": {"this_property": ["r²SCAN relaxation in a fixed cell, 7 runs (20 atoms, 150 k-points): from 17 s (2 steps) to 33 s (4 steps) on 16 vCPUs (AMD EPYC), summing to 2.8 min.", "r²SCAN single point with band energies, 3 runs (20 atoms, 36 k-points, bands at 59 k-points): 9 to 12 s each on 16 vCPUs (AMD EPYC), summing to 32 s.", "Together these used 54 vCPU-minutes."]}}